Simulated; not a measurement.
{"formula": "BaZrO3", "space_group": "Imma", "property": "phonon spectrum", "method": {"name": "harmonic phonons by finite displacements in r²SCAN", "program": "The DFT code for the forces and phonopy 4.13 for the interpolation, with our own scripts for the force constants and sums", "known_error": "In our tests of r²SCAN on insulators without moments, the highest optical frequency at Γ, without any longitudinal shift, was typically 1.3% from the measured one (91 crystals) and the entropy at 298 K 1.2% (62), with nine in ten within about 6 and 4%, but one soft polar mode was 30% too low."}, "notes": ["The force constants are from frozen waves at 5 distinct wavevectors, on a superlattice that is at least 11 Å across.", "The LO–TO splitting is from Born charges and ε∞ found by perturbation theory with r²SCAN.", "The sums over the modes are given whether or not the crystal survives to each temperature, and leave out anharmonicity and thermal expansion.", "An instability between the calculated wavevectors could be missed, as could a weak one to a uniform strain.", "The Debye temperature is that of a Debye spectrum with the same mean frequency, and can lie far from the usual one, which rests on the sound waves.", "Wavevectors q are in the reciprocal axes of the conventional cell. After ≡ comes the shortest equivalent one.", "The remaining notes are on the crystal's structure and ground state.", "The gap in r²SCAN is typically 20 to 30% too narrow, by our tests."], "caution": "Some of these results are doubtful; see the notes after them.", "structure": {"cell": {"a": 5.946, "b": 8.408, "c": 5.947}, "sites": [["Ba", "4e", 0, 0.25, 0.5], ["Zr", "4a", 0, 0, 0], ["O", "4e", 0, 0.25, 0.0098], ["O", "8g", 0.25, 0.5049, 0.25]], "relaxed_in": "r²SCAN", "starting_structure": "a calculated one from the Open Quantum Materials Database"}, "values": {"has_imaginary_modes": null, "highest_frequency_cm-1": 800, "optical_frequencies_at_gamma_cm-1": [4, 6, 32, 101, 101, 101, 105, 105, 107, 198, 198, 198, 200, 200, 202, 303, 303, 303, 367, 367, 368, 494, 494, 495, 532, 532, 799], "frequencies_at_zone_boundary_cm-1": {"q = (0, 0, 1) ≡ (0, 1, 0)": [75, 82, 83, 83, 84, 86, 121, 121, 133, 143, 207, 207, 207, 209, 221, 236, 265, 267, 278, 278, 348, 349, 409, 436, 461, 479, 480, 542, 718, 769], "q = (1/2, 0, 1/2)": [77, 82, 83, 84, 84, 85, 121, 121, 134, 143, 204, 204, 211, 211, 221, 236, 266, 266, 278, 278, 348, 349, 409, 436, 461, 479, 479, 542, 718, 769], "q = (0, 1/2, 1/2)": [81, 81, 83, 83, 89, 89, 143, 145, 146, 150, 151, 152, 224, 224, 250, 250, 250, 250, 314, 314, 316, 316, 404, 404, 515, 515, 515, 515, 753, 753], "q = (1/2, 1/2, 0)": [82, 82, 83, 83, 89, 89, 144, 144, 148, 148, 152, 152, 224, 224, 249, 249, 250, 250, 315, 315, 316, 316, 404, 404, 515, 515, 515, 515, 753, 753]}, "dispersion_cm-1": {"(ζ, 0, 0)": {"ζ = 0": [0, 0, 0, 4, 6, 32, 101, 101, 101, 105, 107, 135, 198, 198, 200, 200, 202, 303, 303, 303, 367, 367, 368, 382, 494, 495, 532, 532, 690, 799], "ζ = 1/2*": [69, 74, 82, 92, 92, 103, 127, 132, 143, 144, 150, 179, 188, 227, 231, 243, 245, 275, 277, 294, 330, 340, 406, 407, 481, 502, 504, 514, 724, 762], "ζ = 1": [75, 82, 83, 83, 84, 86, 121, 121, 133, 143, 207, 207, 207, 209, 221, 236, 265, 267, 278, 278, 348, 349, 409, 436, 461, 479, 480, 542, 718, 769]}, "(0, ζ, 0)": {"ζ = 0": [0, 0, 0, 4, 6, 32, 101, 101, 101, 105, 107, 135, 198, 198, 200, 200, 202, 303, 303, 303, 367, 367, 368, 382, 494, 495, 532, 532, 690, 799], "ζ = 1/2*": [45, 68, 75, 91, 92, 92, 107, 127, 127, 133, 137, 182, 207, 207, 219, 233, 234, 240, 299, 299, 362, 362, 388, 407, 499, 500, 517, 551, 718, 794], "ζ = 1": [75, 82, 83, 83, 84, 86, 121, 121, 133, 143, 207, 207, 207, 209, 221, 236, 265, 267, 278, 278, 348, 349, 409, 436, 461, 479, 480, 542, 718, 769]}, "(0, 0, ζ)": {"ζ = 0": [0, 0, 0, 4, 6, 32, 101, 101, 101, 105, 105, 136, 198, 198, 200, 200, 202, 303, 303, 303, 367, 367, 368, 383, 494, 494, 532, 532, 691, 799], "ζ = 1/2*": [69, 74, 83, 93, 93, 102, 129, 130, 142, 145, 151, 183, 186, 222, 232, 241, 244, 276, 277, 293, 330, 340, 406, 408, 475, 498, 503, 518, 724, 766], "ζ = 1": [75, 82, 83, 83, 84, 86, 121, 121, 133, 143, 207, 207, 207, 209, 221, 236, 265, 267, 278, 278, 348, 349, 409, 436, 461, 479, 480, 542, 718, 769]}}, "density_of_states": {"bin_width_cm-1": 40, "percent_of_modes": [0, 6, 17, 11, 8, 9, 9, 7, 5, 2, 5, 1, 9, 4, 0, 0, 0, 1, 3, 2]}, "mean_frequency_cm-1": 279, "mean_frequency_by_element_cm-1": {"Ba": 96, "Zr": 232, "O": 356}, "debye_temperature_of_the_mean_frequency_K": 536, "widest_gap_cm-1": 139, "branch_groups": [{"branches": 24, "range_cm-1": [0, 436], "kinetic_energy_percent": {"O": 50, "Ba": 25, "Zr": 25}}, {"branches": 4, "range_cm-1": [461, 551], "kinetic_energy_percent": {"O": 99}}, {"branches": 2, "range_cm-1": [690, 800], "kinetic_energy_percent": {"O": 97}}], "zero_point_energy_meV_per_atom": 51.9, "vibrational_free_energy_meV_per_atom": {"50 K": 52, "100 K": 49, "200 K": 36, "298 K": 13, "600 K": -94, "1000 K": -292}, "vibrational_entropy_J_per_K_mol_atoms": {"50 K": 2.3, "100 K": 7.7, "200 K": 17.8, "298 K": 25.6, "600 K": 41.3, "1000 K": 53.6}, "isochoric_heat_capacity_J_per_K_mol_atoms": {"50 K": 4.9, "100 K": 11.1, "200 K": 17.8, "298 K": 20.8, "600 K": 23.7, "1000 K": 24.5}, "isochoric_specific_heat_at_298_K_J_per_g_K": 0.377, "mean_on_site_force_constant_N_per_m": {"Ba": 91, "Zr": 343, "O": 154}, "rms_displacement_along_one_axis_at_298_K_Å": null, "rms_displacement_along_one_axis_at_0_K_Å": null, "rms_displacement_by_axis_at_298_K_Å": null}, "measured": ["The measured heat capacity is 21.4 J/(K·mol of atoms), at 298 K, by adiabatic calorimetry, for the crystal whose published structure has space group Pm-3m (Ahrens and Maier, Thermochimica Acta, 2006).", "The measured standard entropy is 25.1 J/(K·mol of atoms), at 298 K, by adiabatic calorimetry, for the crystal whose published structure has space group Pm-3m (Ahrens and Maier, Thermochimica Acta, 2006).", "The measured highest infrared-active phonon that isn't an LO mode is 516 cm⁻¹, at room temperature, by infrared reflectivity, on a single crystal, for the crystal whose published structure has space group Pm-3m (Gim et al., arXiv:2206.14042, 2022).", "A measured heat capacity is at constant pressure, and so tends to lie above one at constant volume. It also includes any share of the spins and of the conduction electrons.", "A measured entropy includes any share of the spins and of the conduction electrons, and what expansion adds, which a value at a fixed volume leaves out.", "A measured frequency includes anharmonicity, which a harmonic one leaves out, and a mode that the measurement doesn't see can lie higher.", "Measured on BaZrO3 (Pm-3m): Debye temperature 544 K (from elastic constants, ultrasonic pulse echo).", "Measured on BaZrO3 (Pm-3m): heat capacity 107 J/(mol K) (polycrystal, 298.15 K, adiabatic calorimetry).", "Measured on BaZrO3 (Pm-3m): heat capacity 101.7 J/(mol K) (powder, 298.15 K, drop calorimetry).", "Measured on BaZrO3 (cubic perovskite, Pm-3m): highest zone-centre phonon 516 cm⁻¹ (single crystal, infrared reflectivity with Kramers-Kronig analysis).", "Measured on BaZrO3 (Pm-3m): standard entropy 29.8 cal/(mol K) (298 K).", "Measured on BaZrO3 (Pm-3m): standard entropy 124.7 J/(mol K)."], "ground_state": {"method": "r²SCAN", "program": "dft", "energy_above_hull_meV_per_atom": 0, "magnetic_order": "none"}, "notes_on_the_results": {"notes": ["No mode is imaginary at the wavevectors that were calculated. Between them the interpolation dips to 13i cm⁻¹ in a few modes, which is probably its own error.", "The mode of 4 cm⁻¹ at Γ is within the calculation's noise of zero, and so might be imaginary.", "The optical frequencies at Γ are without the shift of the longitudinal modes, which takes none above the highest.", "The zone's boundary is listed only where a wave doubles the cell. The softest mode there has 66% of its kinetic energy on O and 34% on Ba. O moves furthest.", "The displacements are unsettled and may be far off, and the sums at 50 to 200 K are less sure than the rest, since they rest on the longest waves, which the interpolation makes too soft.", "The dispersion's lines are in the reciprocal axes of the conventional cell, and run from Γ up to the wave that doubles the primitive cell. A point with * is interpolated, which is least sure for the lowest branches, and can make a real mode imaginary. At ζ = 0 the longitudinal modes have their shift for that direction. Here the interpolation may well make the lowest modes too soft.", "The remaining notes are on the crystal's structure and ground state.", "The crystal's relaxation began in space group Pnma with 20 atoms in the primitive cell, and ended within 0.03 Å of the higher symmetry of space group Imma."]}, "run_times": {"this_property": ["r²SCAN single point, 46 runs: from 8 s (10 atoms, 4×4×4 k-mesh) to 23 s (20 atoms, 32 k-points) on 4 vCPUs (AMD EPYC), summing to 14 min.", "r²SCAN DFPT permittivity and Born charges with their ground state (10 atoms, 4×4×4 k-mesh, further k-points of its own for the field's response): 9 s on 16 vCPUs (AMD EPYC).", "phonopy, phonon spectrum and thermal properties from given force constants (10 atoms): 6 s on 4 vCPUs (AMD EPYC).", "phonopy, phonon density of states from given force constants (10 atoms): 4 s on 4 vCPUs (AMD EPYC).", "phonopy, phonon dispersion from given force constants (10 atoms): 2 s on 4 vCPUs (AMD EPYC).", "Together these used 58 vCPU-minutes."]}}